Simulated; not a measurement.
{"fragment": "HF", "formula": "HF", "covered_by": "F*, 21 in the cell, or 15.0 a nm²", "face": "Al₃Ti(110)", "about": "Part of a network of reactions for the thermal atomic layer deposition of Al3Ti on itself. The slab was cut from the crystal at rev-vdW-DF2's lattice (a = 3.833, c = 8.610 Å), and is 8.1 Å thick, with its lowest 57% of atoms held and Al outermost. In rev-vdW-DF2 it had the lowest surface energy of 23 endings of 9 low-index faces that aren't polar, each in its smallest cell, at chemical potentials midway between those of the film's equilibria with its two neighbouring solids. In rev-vdW-DF2's tests of this slab with Cl, CO and an adatom, a finer k-mesh than the energies' moved an energy of adsorption by up to 0.03 eV (1.9%), a wider cell (where the site was the same) by 0.007 eV (0.5%), and more held layers by 0.07 eV (4.5%), where the percentages are of those energies' mean size.", "method": "Plane-wave PAW DFT in our DFT code. rev-vdW-DF2 made the structures and vibrations, from starts that learned potentials proposed, and r²SCAN+rVV10, optB88-vdW and RPBE are single points on those structures. optB88-vdW is close kin to rev-vdW-DF2, so their agreement shows little. RPBE has no dispersion, so it binds large fragments too weakly, to the slab and to each other. A star marks what is adsorbed. Energies are electronic, with no zero-point energy unless they say so. PET-MAD ran with D3 dispersion. The slab is Al66Ti18, with its lowest 48 atoms held, in a cell of 1.40 nm² by 25 Å, with a dipole correction. Its k-mesh is 2×2 shifted for structures and 3×3 shifted for energies, which are extrapolated from a Gaussian smearing of 0.2 eV. Each energy had a search for lower electronic states. rev-vdW-DF2's also tested for a magnet, and the other methods have spin only where it found one. In a bond or a structure the slab's atoms are marked (s) and the layer's (l), and z is from the slab's highest atom under the layer alone. Atoms count as bonded within 1.22 times the sum of their covalent radii plus 0.1 Å, and hollows of different stacking aren't told apart. Wavenumbers are with the slab held still, so by the reduced mass the stretch of a bond to one of its atoms is too low, by up to about half where that atom is much the lighter. The layer is held still too, so the stretch of a heavy atom's bond to one of its light atoms can be several times too low. The layer's copies are spectators, and whatever the equation names is added to them. Every structure has that same count, which stay whole on the slab but are arranged anew, and its energy is taken against the layer alone, as its own search arranged it, which needn't be the lowest way. What is added can squeeze the spectators into the rest of a small cell, which can cost more than on a wide face at this coverage. Only a metal atom that is added, bare or in a complex, may bond to spectators, and not if one of its ligands is their like. Any other bond to one counts as another species, and so as another step. Whether such a layer would form, or last at a process's temperature, isn't tested here.", "the_layer_alone_in_rev-vdW-DF2": {"copies_by_their_bonds": {"F to 2 Al": 16, "F to 1 Al and 1 Ti": 4, "F to 2 Al and 1 Ti": 1}, "it_rebuilds_the_face": "It moves atoms of the slab by up to about 1.3 Å."}, "known_errors": ["Against 9 binding energies of H, O and small molecules on Ru, Rh and Ir, derived from measurements, the mean absolute error was 0.33 eV (29% of the mean size) in rev-vdW-DF2, 0.49 (43%) in r²SCAN+rVV10, 0.33 (29%) in optB88-vdW and 0.29 (25%) in RPBE. In rev-vdW-DF2, all of them were too strong. RPBE's error is mostly that of NH₃ and two alkanes, which it binds too weakly or not at all. In rev-vdW-DF2, 7 differences between them of over 0.2 eV (0.61 on average) were 25% off, and 100% had the right sign. So rev-vdW-DF2 missed our pass mark (0.2 eV and 25%, with differences under 50% off and 85% right in sign). Trends between faces are barely tested. No measured case had a halogen, a precursor or a large ligand, or was on Mo or a compound.", "That check is of clean faces. Among spectators only two values were checked, water's binding among O on Ru and CO's barrier to burning among O on Rh (with 0.44 of a layer, against the measured 0.5), and the mean absolute error was 0.18 eV (20% of the mean size) in rev-vdW-DF2, 0.33 (37%) in r²SCAN+rVV10, 0.18 (21%) in optB88-vdW and 0.27 (30%) in RPBE. These are too few for a pass.", "A lower arrangement may exist. A fragment that is no step's reactant has seldom had such a start.", "Of 161 random states and tops on covered faces, a search twice as long from another seed found one lower by over 0.1 eV for 29 (18%), by 1.12 eV at most, and only a higher one for 25. It found one for 1 of the 2 that had none.", "In 14 random cases with no spin in the narrower cells, VASP's r²SCAN+rVV10 gave the saddles' heights over their two ends within 0.008 eV of this program's on average (1.0% of their mean size), and 0.04 eV at worst."], "search": "The learned potential PET-MAD relaxed 118 starts, and then 64 changes to the lowest. Some were set aside, as it bonded to a spectator (38 starts); one of the slab's atoms left its site (18 starts); it broke up (18 starts). Another learned potential relaxed the lowest again. DFT relaxed 5 of the proposed structures.", "reaction": "HF(g) → HF*", "its_energy_eV": {"covered": {"rev-vdW-DF2": -0.21, "r²SCAN+rVV10": -0.26, "optB88-vdW": -0.26, "RPBE": -0.02, "range": "0.24 eV, 128% of their mean size (0.05 eV without RPBE)", "signs": "too near zero to tell"}, "clean": {"rev-vdW-DF2": -0.26, "r²SCAN+rVV10": -0.27, "optB88-vdW": -0.27, "RPBE": -0.14}}, "rise_from_the_clean_face_eV": {"rev-vdW-DF2": 0.05, "r²SCAN+rVV10": 0.01, "optB88-vdW": 0.01, "RPBE": 0.12, "range": "0.11 eV, of values near zero (0.04 eV without RPBE)", "signs": "too near zero to tell"}, "in_rev-vdW-DF2": {"bonded": "it lies clear of the slab", "bonded_on_the_clean_face": "no bond to the slab", "bonds_to_the_slab_Å": "none, and the nearest contact is 3.19 Å", "own_bonds_Å": {"F1–H2": 0.94}, "bader_charge_e": -0.02, "bader_charges_e": {"F1": -0.72, "H2": 0.7}, "work_function_eV": {"the_layer_alone": 4.73, "with_it": 5.11}, "wavenumbers_cm-1": "39 57 117 418 499 3753", "to_the_nearest_spectators_Å": ["H2–F(l) 1.82", "H2–F(l) 2.67", "H2–F(l) 2.78"], "structure_Å": "F1 0.00 0.00 2.27; H2 0.30 -0.20 1.40; F(l) 1.12 -0.73 -0.14; F(l) -0.97 0.25 -0.89; F(l) 0.44 -2.91 0.79"}, "notes_on_the_results": {"doubts": ["HF*, with the layer, moves an atom of the slab by about 1.57 Å, so it doesn't simply lie on the face as that was cut."]}, "run_times": ["a search for a fragment's layers with the learned potential PET-MAD (114 atoms): 4,804 s on 16 vCPUs (AMD EPYC).", "anneals by molecular dynamics, and relaxations with a learned potential, and not DFT (105 atoms): 137 s on one shared H100.", "relaxations with a learned potential, and not DFT, 2 runs (105 to 107 atoms): 3 s each on one shared H100.", "rev-vdW-DF2 relaxation of a slab in our DFT code, 10 runs (105 to 107 atoms): 60 to 257 s each on 16 vCPUs (AMD EPYC, Intel Xeon).", "rev-vdW-DF2 single point on a slab in our DFT code, with a search for lower electronic states, 6 runs (105 to 107 atoms): 32 to 604 s each on 16 vCPUs (AMD EPYC, Intel Xeon).", "a search for a fragment's poses with the learned potential PET-MAD (86 atoms): 90 s on 16 vCPUs (AMD EPYC).", "a search for a fragment's poses among spectators with the learned potential PET-MAD (107 atoms): 964 s on 16 vCPUs (AMD EPYC).", "r²SCAN+rVV10 single point on a slab in our DFT code, with a search for lower electronic states, 3 runs (105 to 107 atoms): 115 to 282 s each on 16 vCPUs (AMD EPYC, Intel Xeon).", "optB88-vdW single point on a slab in our DFT code, with a search for lower electronic states, 3 runs (105 to 107 atoms): 42 to 74 s each on 16 vCPUs (AMD EPYC, Intel Xeon).", "RPBE single point on a slab in our DFT code, with a search for lower electronic states, 3 runs (105 to 107 atoms): 28 to 48 s each on 16 vCPUs (AMD EPYC, Intel Xeon).", "rev-vdW-DF2 force constants of an adsorbate by finite differences in our DFT code (107 atoms): 305 s on 16 vCPUs (AMD EPYC)."]}